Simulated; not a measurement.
{"series": "The residual resistivity of Ru (hcp) with Ar on sites of Ru", "what_changes": "their number", "about": "These values are gathered from the members' own records, and the series may have further members that aren't given here. A pair of members is compared in the methods that have both. The methods disagree on it if two put it in opposite orders, each by more than any stated margin, and it's otherwise too close to tell if one is within that margin. Signs are counted likewise. A percentage is null where the mean size is within the margin. Agreement between methods doesn't show that they're right.", "quantities": [{"quantity": "the residual resistivity, in µΩ·cm", "methods_and_checks": ["The Kubo–Greenwood formula on plane-wave DFT in VASP, with our own extrapolation from an added scattering rate η to none, in three random supercells of about 200 sites, with their atoms at rest after relaxations by a learned potential and then PBEsol. The cells' scatter leaves a value unsure by several per cent or more, in all the methods alike, so close members' order is unsure. We didn't calculate whether a crystal would hold so much disorder. We compared about 680 of our results with about 3 defects for each 100 sites, in PBEsol, with the dilute limit by another method and program, which they needn't match exactly. In hosts with ample carriers, about 530 defects with no spin gave a median of 0.99 times that limit, with four fifths between 0.78 and 1.22 times, and all between 0.3 and 2.5. Another 70 weak scatterers, whose limit is under 5 µΩ·cm, gave 0.8 to 2.3 times, and 34 that were run with spin 0.2 to 1.9. In semimetals and other hosts with few carriers, 46 gave 0.1 to 3.3 times. That leaves out the cases that we call unresolved and ten whose guests lay in another place, and no larger amount was compared. The functionals share these errors, so their spread is no bound on them. This method narrowly passed its lab check on crystals. r²SCAN (or PBEsol, for three with moments) was off by a factor of 1.32 on average, where our limit for passing is 1.35, against the measured residual resistivities of 21 crystals with 2 to 26% of vacancies or solutes. It gave 0.6 to 1.3 times the measured value, but 3.5 times for one nitride whose perfect crystal is unstable. It put in the right order all ten pairs that differ only in amount, and whose measured values differ by over 20%. None had interstitials or exchanged atoms, and none was of NiAl, TiN, Ru, Mo, Rh or Ir."], "members": [{"member": "3.1 for each 100 of all its sites", "r²SCAN": 32.7, "PBEsol": 32.7, "LDA": 32.3}, {"member": "6.2 for each 100 of all its sites", "r²SCAN": 55.9, "PBEsol": 55.4, "LDA": 54.9}], "agreement": {"margin": 2.0, "all methods": {"on_each_member's_sign": {"agree": 2, "disagree": 0}, "on_each_pair's_order": {"agree": 1, "disagree": 0}}, "PBEsol against r²SCAN": {"on_each_member's_sign": {"agree": 2, "disagree": 0}, "on_each_pair's_order": {"agree": 1, "disagree": 0}, "mean_difference": -0.25, "mean_absolute_difference_as_percent_of_the_mean_size": 0.6, "mean_absolute_difference_in_changes_between_members_as_percent_of_their_mean_size": 2.2}, "LDA against r²SCAN": {"on_each_member's_sign": {"agree": 2, "disagree": 0}, "on_each_pair's_order": {"agree": 1, "disagree": 0}, "mean_difference": -0.7, "mean_absolute_difference_as_percent_of_the_mean_size": 1.6, "mean_absolute_difference_in_changes_between_members_as_percent_of_their_mean_size": 2.6}}}]}